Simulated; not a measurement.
{"formula": "Mg2ZnSe2S", "space_group": "Cmc2_1", "property": "spontaneous polarisation and its reversal", "method": {"name": "r²SCAN, by the Berry phase along a path from a relaxed non-polar structure, at 0 K", "program": "The DFT code, with our own scripts for that structure, the path, the branch and the barrier", "known_error": "In our tests on 22 ferroelectric phases, the polarisation at 0 K was typically 28% from the one measured at finite temperature and usually too high, by half or more in all five with barriers under 5 meV per atom. At worst it was 6.6 times the measured one in SrBi₂Ta₂O₉ and 3.5 times in Sn₂P₂S₆, or 1.9 and 2.3 times other published values, which we took up only after seeing those misses. No measurement tests the barrier or the field."}, "notes": ["The polarisation is the change from the reference, a non-polar structure halfway to the reversed crystal, on the one branch that the Berry phase follows over 7 points of a path from there to the crystal, which are interpolated and not relaxed. It is the charge that this route carries, and one that moves other atoms, or turns whole molecules, can give another size or the opposite sign.", "The reference was relaxed with its symmetry held, and is given with its own axes, origin and order of sites.", "The shifts of the crystal's sites run from the reference to the crystal, and are measured from the mean of the S atoms.", "The reference is the top of the path. Another route could be easier.", "The ideal field comes from the path's steepest slope of the energy against the polarisation, with the whole crystal turning over at once. Real crystals switch at far lower fields, by moving the walls between domains, if they don't break down first.", "Of two far references that were found, DFT was given only the one that a learned potential, PET-OMat, chose after relaxing each itself. No value here is the potential's.", "The remaining notes are on the crystal's structure and ground state.", "The gap in r²SCAN is typically 20 to 30% too narrow, by our tests."], "caution": "Some of these results are doubtful; see the notes after them.", "values": {"spontaneous_polarisation_μC_per_cm2": 52.8, "switching_barrier_upper_bound_meV_per_atom": 90.8, "polar_well_depth_upper_bound_meV_per_atom": 90.8, "ideal_switching_field_upper_bound_MV_per_cm": 23.0, "its_components_along_the_axes_μC_per_cm2": {"c": -52.8}, "quanta_between_branches_μC_per_cm2": {"c": 36.8}, "shifts_along_the_polarisation_Å": {"Mg": 0.81, "Zn": 0.93, "Se": 0.1, "S": 0.0}, "reference_band_gap_eV": 2.21, "reference_energy_above_the_crystal_meV_per_atom": 90.8, "reference_structure": {"space_group": "Cmcm", "cell": {"a": 13.026, "b": 7.438, "c": 5.647}, "sites": [["Mg", "8g", 0.1598, 0.1746, 0.25], ["Zn", "4c", 0, 0.6532, 0.25], ["Se", "8g", 0.1599, 0.825, 0.25], ["S", "4c", 0, 0.3456, 0.25]]}}, "structure": {"cell": {"a": 12.335, "b": 7.063, "c": 6.575}, "sites": [["Mg", "8b", 0.1598, 0.1744, 0], ["Zn", "4a", 0, 0.3483, 0.4813], ["Se", "8b", 0.1596, 0.1752, 0.6086], ["S", "4a", 0, 0.3472, 0.1233]], "relaxed_in": "r²SCAN", "starting_structure": "a calculated one from the Alexandria database"}, "ground_state": {"method": "r²SCAN", "program": "dft", "energy_above_hull_meV_per_atom": 30, "magnetic_order": "none"}, "notes_on_the_results": {"notes": ["The path has a gap at every point that was calculated.", "The search went on to far references, which take a large shear, or a shift of over 1.2 Å for some atom or 0.56 Å as a root mean square. Their paths' values are printed only for comparison, since a real crystal may well not switch by so long a route.", "A far one, in space group I4/mmm, lies 123 meV per atom above the crystal. Its unrelaxed path's barrier is 164 meV per atom, and it carries 52.8 μC/cm²."]}, "run_times": {"this_property": ["r²SCAN relaxation, 4 runs (12 atoms, 36 k-points): from 8 s (2 steps) to 18 s (11 steps) on 4 vCPUs (AMD EPYC), summing to 53 s.", "r²SCAN single point, 3 runs: from 7 s (6 atoms, 400 k-points) to 15 s (12 atoms, 200 k-points) on 4 vCPUs (AMD EPYC), summing to 35 s.", "r²SCAN single point with band energies, 6 runs: from 5 s (6 atoms, 72 k-points, bands at 15 k-points) to 15 s (12 atoms, 36 k-points, bands at 57 k-points) on 4 vCPUs, summing to 47 s.", "r²SCAN single point with Berry-phase polarisation, 18 runs (12 atoms): from 47 s (6×6×6 k-mesh) to 78 s (150 k-points) on 4 vCPUs (AMD EPYC), summing to 18 min.", "The learned potential PET-OMat, screening of polarisation-switching paths (12 atoms, 2 paths): 18 s on 4 vCPUs (AMD EPYC).", "Together these used 84 vCPU-minutes."]}}